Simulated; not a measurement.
{"formula": "Cs3Mn2O4", "space_group": "P2_1/c", "property": "refractive index and optical absorption", "method": {"name": "r²SCAN+U by independent particles, moved to HSE06's gap, without excitons, local fields, phonons or spin–orbit coupling", "program": "dft", "known_error": "We have no test on magnets, and in our tests on 54 other crystals with direct gaps over 1.2 eV, it missed the refractive index measured below the gap by 3% on average."}, "notes": ["In a magnet one shift for all transitions is crude, and those within an ion's own shell, which colour many such crystals, are missing.", "The onsets share the error of HSE06's gap. In our tests on 44 magnetic insulators of 3d metals, HSE06 missed the measured gap, mostly an edge of absorption, by 0.7 eV on average, and was usually too wide.", "Coordinates of k are in the reciprocal axes of the conventional cell.", "The remaining notes are on the crystal's structure and ground state.", "In our tests on oxides, the gap in r²SCAN with a U missed measured ones by 0.5 eV on average, and was about as often too wide as too narrow.", "r²SCAN+U can choose the wrong magnetic order, or give one to a crystal that really has none."], "caution": "Some of these results are doubtful; see the notes after them.", "structure": {"cell": {"a": 12.795, "b": 10.864, "c": 12.758, "beta": 118.77}, "sites": [["Cs", "4e", 0.0069, 0.141, 0.1044], ["Cs", "4e", 0.0914, 0.021, 0.6743], ["Cs", "4e", 0.1363, 0.6724, 0.729], ["Cs", "4e", 0.3416, 0.1603, 0.2673], ["Cs", "4e", 0.4376, 0.0018, 0.8297], ["Cs", "4e", 0.4765, 0.6627, 0.8929], ["Mn", "4e", 0.2007, 0.2424, 0.4508], ["Mn", "4e", 0.2452, 0.5066, 0.0043], ["Mn", "4e", 0.2579, 0.0077, 0.9855], ["Mn", "4e", 0.2979, 0.7432, 0.5444], ["O", "4e", 0.1217, 0.1014, 0.961], ["O", "4e", 0.1474, 0.6453, 0.9777], ["O", "4e", 0.1507, 0.0817, 0.3593], ["O", "4e", 0.2838, 0.6284, 0.4079], ["O", "4e", 0.2883, 0.1355, 0.6016], ["O", "4e", 0.289, 0.5861, 0.6247], ["O", "4e", 0.3223, 0.1406, 0.9391], ["O", "4e", 0.3915, 0.5976, 0.0782]], "relaxed_in": "r²SCAN+U (U = 1.7 eV on Mn)", "starting_structure": "a measured one from the Crystallography Open Database"}, "values": {"refractive_index_at_long_wavelengths": 1.86, "electronic_permittivity": 3.45, "refractive_index_at_589_nm": 1.91, "refractive_index_at_589_nm_by_polarisation": {"at 27° from c": 1.87, "at 56° from a": 1.88, "along b": 1.99}, "birefringence_at_long_wavelengths": 0.099, "birefringence_at_589_nm": 0.12, "abbe_number": null, "onset_of_direct_absorption_at_1_per_μm_eV": 3.2, "onset_above_band_gap_eV": 0.51, "onset_of_direct_absorption_at_10_per_μm_eV": 4.62, "direct_absorption_at_589_nm_per_μm": 0, "efficiency_of_an_ideal_solar_cell_0.5_μm_thick_by_direct_absorption_percent": 3.7}, "ground_state": {"method": "r²SCAN+U", "program": "dft", "energy_above_hull_meV_per_atom": 0, "magnetic_order": "antiferromagnetic", "kind_of_order_is_decided_in_this_method": false}, "notes_on_the_results": {"notes": ["Every transition is moved up by 1.10 eV, which makes the least direct gap 2.70 eV, as in HSE06. That is also its band gap, to within 0.02 eV.", "The transition across r²SCAN+U's least direct gap, at the zone-boundary point k = (0.5, 0, −0.5), is forbidden or nearly so: its Kane energy 2|p|²/m is under 0.01 eV. The first transition at that point whose mean Kane energy is 1 eV or more lies 2.29 eV higher.", "Direct absorption that is under 1 per μm, but can still matter in a thick piece, begins at the least direct gap of 2.70 eV.", "Some polarisation reaches 1 per μm at 3.18 eV, but from 3.43 to 3.63 eV none does, and only at 3.67 eV do they all. The first polarisation lies along b and the last along b, 0° apart. In between, the strongest absorption falls back to 0.26 per μm, at 3.46 eV.", "Up to 10 eV, the mean ε₂, smoothed by 0.1 eV, has peaks of 0.40 at 3.3 eV, 2.5 at 5.1 eV, 2.9 at 6.3 eV and 3.1 at 7.4 eV.", "The mean index rises by 0.0476 from 656 to 486 nm, for an Abbe number of 19.1, which doesn't count, since the crystal absorbs at or near those wavelengths.", "Sunlight (AM1.5G) offers 4.1 mA/cm² above the band gap of 2.69 eV, of which a film 500 nm thick on a mirror, with no reflection at its front, absorbs 1.7. With only the radiative loss of a perfect absorber with that gap, a film's efficiency would be 3.7%.", "A weaker band lies below the main absorption, and the onset at 1 per μm may be either's.", "The remaining notes are on the crystal's structure and ground state.", "The magnetic order is undecided, since the lowest states are too close to rank with confidence.", "The gap depends on the order: in r²SCAN+U and on the same k-points, another state, with a net moment of 0.5 μB per formula unit, has a gap that is 0.06 eV narrower."]}, "run_times": {"this_property": ["HSE06 single point with band energies (72 atoms, 4 k-points, bands at 1 k-point, spin-polarised): 75 s on 32 vCPUs (AMD EPYC).", "r²SCAN+U single point with independent-particle optics (72 atoms, 36 k-points, 18-point k-mesh for the optics, 695 bands, k·p interpolation between the k-points, spin-polarised): 16 min on 16 vCPUs (Intel Xeon).", "r²SCAN+U single point with independent-particle optics (72 atoms, 36 k-points, 1 k-point for the optics, 196 empty bands, spin-polarised): 8.2 min on 32 vCPUs (Intel Xeon).", "Together these used 9.3 vCPU-hours."]}}